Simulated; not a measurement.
{"formula": "ZrS2", "space_group": "P-3m1", "property": "the optical frequencies, with the atoms that move in each", "method": {"name": "lattice dynamics at Γ, starting from the crystal as relaxed in r²SCANh", "program": "our DFT code", "run_in": "r²SCANh", "as_run": ["Our DFT code calculated the vibrations at Γ by perturbation theory in r²SCANh, for the relaxed crystal."], "in_general": "The harmonic frequencies at the zone centre of the primitive cell are calculated in the ground state's own method and magnetic order, for a metal or an insulator. They leave out the longitudinal shift, anharmonicity and the rest of the zone, so they can't show that a crystal is stable. Against 15 or more crystals' measurements, r²SCAN's and HSE06's highest frequency was typically 2 or 3% off, more if soft. Our DFT code gives the force constants, or VASP the forces on displaced atoms, from which our own scripts take them. The scripts impose the crystal's symmetry and the acoustic sum rule, and find the modes."}, "notes": ["Our DFT code calculated the vibrations at Γ by perturbation theory in r²SCANh, for the relaxed crystal."], "structure": {"cell": {"a": 3.688, "c": 6.108}, "sites": [["Zr", "1a", 0, 0, 0], ["S", "2d", "1/3", "2/3", 0.2346]], "relaxed_in": "r²SCANh", "starting_structure": "a calculated one from the Materials Project"}, "values": {"lowest_optical_vibration_at_Γ_in_cm⁻¹": 161, "highest_vibration_at_Γ_without_the_longitudinal_shift_in_cm⁻¹": 334}, "notes_on_the_results": {"notes": ["Optical vibrations at Γ in cm⁻¹, each with the element that has the largest share of its kinetic energy: 161 (×2, 59% S), 255 (×2, 100% S), 320 (100% S), 334 (59% S). In a polar crystal these are the transverse frequencies.", "Each element's frequency in cm⁻¹, if one of its atoms moved in every primitive cell, all in step, with the other atoms held, as a root mean square over sites and directions: Zr 150 and S 234. That leaves out the forces between an atom and its own copies, the nearest 3.7 Å away, so an atom that moved alone could be far faster. The root mean square of all the frequencies at Γ, with the three acoustic ones as zero, is 210 cm⁻¹."]}, "run_times": {"this_calculation": ["Our DFT code, r²SCANh DFPT Γ-point phonons with their ground state (3 atoms, 243 k-points): 2.4 min on 16 vCPUs (Intel Xeon)."]}}